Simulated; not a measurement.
{"formula": "Ag2BeBr4", "space_group": "I-42m", "property": "relaxed structure and formation energy", "method": {"name": "r²SCAN+rVV10", "program": "dft"}, "notes": ["A learned potential took the relaxation's first steps, and DFT finished it. No distortion of lower symmetry was looked for, except any that an order of spins or orbitals brings, so the crystal may be unstable against one.", "The hull is built from a list of measured and predicted phases of these elements, in the same method. Most of those were relaxed by a learned potential and then loosely by DFT, which in a few left the potential's cell as it was.", "In our tests the cohesive energies of 22 transition metals missed by 0.4 eV per atom on average, and a compound carries its elements' errors in proportion.", "The formation energy is relative to fcc Ag, hcp Be and solid Br₂.", "Our list of phases has no other structure of this formula, so none was compared.", "r²SCAN+rVV10 puts Cu's and Ag's filled d levels too high, so such a compound's gap is typically 1 to 2 eV too narrow, and can close."], "structure": {"cell": {"a": 5.949, "c": 11.052}, "sites": [["Ag", "4d", 0, 0.5, 0.25], ["Be", "2a", 0, 0, 0], ["Br", "8i", 0.2238, 0.2238, 0.1019]], "relaxed_in": "r²SCAN+rVV10", "before_relaxation": {"source": "a calculated one, made by putting other elements into a structure from the Materials Project or the Crystallography Open Database and relaxing it with the learned potential PET-OMat", "space_group": "I-42m", "cell": {"a": 6.326, "c": 10.75}, "sites": [["Ag", "4d", 0, 0.5, 0.25], ["Be", "2a", 0, 0, 0], ["Br", "8i", 0.2089, 0.2089, 0.1092]]}}, "values": {"formation_energy_eV_per_atom": -0.694, "energy_above_hull_meV_per_atom": 43, "cohesive_energy_eV_per_atom": 3.0, "band_gap_eV": 2.81, "gap_is_direct": true, "least_direct_gap_eV": 2.81, "density_g_per_cm3": 4.62, "volume_Å3_per_atom": 27.94, "magnetic_order": "none", "dimensions_of_bonding": 3, "is_polar": false, "nearest_neighbours_Å": {"Be–Br": 2.19, "Ag–Br": 2.67}, "neighbours": {"Ag": "4 Br at 2.67 Å [AgBr₄ tetrahedron, angles 105 to 112°]", "Be": "4 Br at 2.19 Å [BeBr₄ tetrahedron, angles 105 to 118°]", "Br": "1 Be at 2.19 Å and 2 Ag at 2.67 Å"}, "lowest_mixture_of_other_formulas": [{"formula": "AgBr", "space_group": "Fm-3m", "share_of_atoms": 0.571, "formation_energy_eV_per_atom": -0.436, "structure_is_from": "the Materials Project"}, {"formula": "BeBr2", "space_group": "Ibam", "share_of_atoms": 0.429, "formation_energy_eV_per_atom": -1.137, "structure_is_from": "the Materials Project"}], "energy_above_that_mixture_meV_per_atom": 43}, "notes_on_the_results": {"notes": ["Through its 4 Br, Ag shares corners with 4 Ag (Ag–Br–Ag 104°) and 4 Be. Through its 4 Br, Be shares corners with 8 Ag.", "No moments survive from a start with parallel spins.", "The band gap is direct, at Γ."], "on_the_method": {"known_error": "On compounds with a large volume per atom in our tests, it missed measured formation enthalpies by 0.06 eV per atom and volumes by 1.7% on average. Its competing phases and elements may have used any of our builds. Put on one zero, their energies agreed within 0.13 meV per atom in nine of ten, but about one magnetic run in fifty ended in another state."}}, "run_times": {"relaxation_and_ground_state": ["r²SCAN+rVV10 single point, 2 runs (7 atoms): 11 s (75 k-points, spin-polarised) and 14 s (200 k-points) on 4 vCPUs (Intel Xeon).", "r²SCAN+rVV10 relaxation (7 atoms, 75 k-points, 7 steps): 20 s on 4 vCPUs (Intel Xeon).", "r²SCAN+rVV10 single point with band energies, 2 runs (7 atoms, 75 k-points): 5 s (bands at 3 k-points) and 12 s (bands at 49 k-points) on 4 vCPUs.", "Together these used 4.1 vCPU-minutes."]}}